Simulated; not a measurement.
{"material": "amorphous Hf₆₅Al₃₅ oxide", "family": "amorphous high-κ oxides", "design": {"base": "Hf", "second": "Al", "second_percent": 35, "third": null, "third_percent": 0, "fourth": null, "fourth_percent": 0, "nitrogen": 0}, "nominal_atomic_percent": {"Al": 12.39, "Hf": 23.01, "O": 64.6}, "method": "One cell of this glass, which learned potentials quenched from the melt and DFT then relaxed. One cell's values scatter about the glass's. Springs kept the hot anions from pairing. So fast a quench leaves more disorder than a real glass has, and the composition may really crystallise or unmix. VASP then calculated the cells in r²SCAN+rVV10 at one k-point, without spin. A cell counts as relaxed if no force is over 0.15 eV/Å. A learned potential proposes how the ions follow a strain or a field, and directions in which it slides are pinned. That can leave one cell's modulus a fifth too high. The moduli are Voigt's averages, an upper bound. Neighbours are counted within 1.32 times the cation's usual distance to its three nearest anions, and their means are over the cations. The mean bond length averages each kind of bond's median. The formation energy is from the elements' crystals and molecules, whose runs had their own cutoff and k-meshes, with no correction. The electrons' responses are plain r²SCAN's. The spectrum is of independent electrons on a finer mesh, with the empty bands raised by HSE06's shift. Tauc's line is fitted where α is 30,000 to 200,000 per cm, and no gap is given where it ends well below the cells' lowest transitions. The index is at 633 nm, from ε∞ in a finite field, with that spectrum's dispersion.", "check_against_measurements": {"summary": "Against measurements on dense films and bulk glasses of oxides and oxynitrides, this method's mean error, and its root-mean-square error in a change, were: density 1% low and 5% (45 cases); Young's modulus 18% low and 21% (29 cases); index 1% high and 3% (34 cases); dielectric constant κ 3% low and 37% (76 cases); Tauc gap 13% low and 23% (31 cases, and 1 with no value). Over amorphous materials of all sorts, they were 1% high and 2% for 50 bond lengths, and 1% high and 13% for 53 coordination numbers. No formation energy or thermal conductivity was compared.", "properties": {"density": {"bar": "met", "least_change_taken_as_resolved": "12%"}, "Young's modulus": {"bar": "missed, with an error in a change of 21% (23% among films), against a bar of 11% and 64% for predicting no change", "least_change_taken_as_resolved": "26%"}, "refractive index": {"bar": "missed, with an error in a change of 4.1% among films, against a bar of 3.5% and 19% for predicting no change", "least_change_taken_as_resolved": "7%"}, "dielectric constant κ": {"bar": "missed, with an error in a change of 37% (45% among films), against a bar of 15% and 90% for predicting no change", "least_change_taken_as_resolved": "57%"}, "Tauc gap": {"bar": "missed, with an error in a change of 23%, against a bar of 9% and 39% for predicting no change", "least_change_taken_as_resolved": "26%"}, "mean bond length": {"bar": "missed, with an error in a change of 2.7% among films, against a bar of 2% and 22% for predicting no change", "least_change_taken_as_resolved": "4%"}, "mean coordination number": {"bar": "missed, with an error in a change of 13% (15% among films), against a bar of 10% and 69% for predicting no change", "least_change_taken_as_resolved": "17%"}}}, "atoms_in_the_cell": {"Al": 12, "Hf": 22, "O": 62}, "density_g_per_cm3": 7.468, "youngs_modulus_gpa": 159.558, "mean_coordination": 5.618, "mean_bond_length_angstrom": 2.015, "formation_energy_ev_per_atom": -3.558, "static_dielectric_constant": 13.171, "refractive_index": 1.945, "tauc_gap_ev": 5.83, "bulk_modulus_gpa": 137.112, "shear_modulus_gpa": 61.084, "electronic_dielectric_constant": 3.69, "hse06_gap_between_levels_at_gamma_ev": 5.544, "failures": [], "structure_from_the_learned_potential": {"cubic_cell_side_angstrom": 10.547, "positions_angstrom": {"Al": [[1.701, 7.892, 6.386], [9.099, 4.998, 6.894], [4.227, 2.093, 1.468], [9.802, 7.931, 8.382], [1.898, 0.139, 1.824], [3.444, 6.363, 4.161], [7.34, 1.607, 0.929], [1.497, 2.889, 3.12], [5.858, 1.757, 5.528], [1.247, 4.881, 5.608], [9.629, 3.805, 1.337], [5.37, 6.503, 0.414]], "Hf": [[7.129, 9.742, 5.25], [8.409, 6.502, 2.179], [0.543, 10.527, 4.631], [5.401, 2.266, 8.829], [8.815, 9.997, 2.219], [3.365, 5.72, 8.121], [2.487, 5.163, 0.937], [1.491, 7.782, 2.609], [6.924, 9.422, 10.266], [4.8, 9.309, 2.33], [8.5, 2.735, 4.028], [4.228, 9.913, 7.618], [2.273, 8.202, 9.93], [10.169, 2.235, 6.929], [10.217, 0.252, 9.455], [1.905, 2.563, 10.06], [6.941, 7.248, 7.911], [2.841, 2.427, 6.199], [9.506, 7.539, 4.983], [5.979, 4.474, 2.735], [5.697, 4.631, 6.11], [8.055, 4.629, 9.584]], "O": [[8.05, 4.272, 2.606], [6.447, 6.233, 1.874], [9.797, 1.394, 5.002], [1.409, 0.972, 6.158], [8.184, 8.331, 1.283], [9.132, 3.615, 5.728], [3.174, 9.76, 9.275], [3.087, 8.957, 6.432], [5.755, 0.103, 6.394], [4.252, 2.032, 4.913], [2.726, 4.39, 9.523], [9.198, 3.73, 8.19], [0.756, 3.867, 0.538], [8.734, 0.146, 0.218], [0.357, 8.893, 9.452], [5.376, 8.326, 0.697], [6.195, 3.895, 9.469], [6.715, 6.382, 9.749], [7.993, 6.614, 4.139], [5.765, 8.867, 8.536], [7.834, 8.164, 6.283], [0.782, 1.813, 8.666], [9.142, 5.406, 0.605], [10.354, 3.321, 2.905], [4.466, 5.108, 1.305], [6.153, 2.772, 6.959], [4.869, 5.384, 4.316], [5.884, 2.627, 1.747], [1.215, 3.721, 6.934], [7.35, 5.408, 6.884], [3.819, 1.41, 7.703], [2.0, 3.663, 4.587], [2.512, 9.063, 1.315], [3.769, 6.681, 9.961], [10.508, 8.319, 6.805], [9.083, 6.313, 8.277], [8.439, 2.952, 0.255], [9.275, 0.66, 7.792], [2.772, 3.106, 1.858], [1.937, 7.124, 8.108], [6.012, 9.088, 3.86], [3.906, 2.089, 10.281], [0.335, 9.752, 2.433], [1.083, 8.454, 4.659], [5.082, 6.395, 7.276], [2.228, 5.839, 2.949], [8.5, 1.427, 2.385], [6.488, 0.936, 9.815], [6.544, 3.53, 4.536], [7.269, 1.141, 4.683], [3.546, 7.96, 3.381], [1.594, 1.118, 3.344], [8.282, 8.661, 8.948], [9.034, 9.518, 4.265], [1.381, 6.839, 0.741], [6.607, 10.446, 1.578], [10.323, 5.831, 5.801], [3.769, 0.507, 2.061], [1.131, 0.916, 0.455], [3.896, 4.101, 6.972], [10.183, 7.105, 3.023], [2.445, 6.259, 5.704]]}}, "structure_relaxed_by_dft": {"cubic_cell_side_angstrom": 10.524, "positions_angstrom": {"Al": [[1.686, 7.866, 6.376], [9.094, 4.987, 6.883], [4.219, 2.091, 1.459], [9.792, 7.926, 8.361], [1.885, 0.14, 1.82], [3.436, 6.353, 4.157], [7.316, 1.599, 0.928], [1.498, 2.866, 3.116], [5.853, 1.766, 5.494], [1.244, 4.866, 5.59], [9.599, 3.785, 1.337], [5.35, 6.49, 0.406]], "Hf": [[7.117, 9.729, 5.262], [8.385, 6.483, 2.163], [0.541, 10.488, 4.639], [5.397, 2.264, 8.802], [8.784, 9.973, 2.228], [3.342, 5.704, 8.087], [2.459, 5.142, 0.941], [1.483, 7.773, 2.598], [6.907, 9.39, 10.241], [4.8, 9.302, 2.323], [8.487, 2.732, 4.02], [4.216, 9.892, 7.607], [2.274, 8.181, 9.906], [10.143, 2.221, 6.914], [10.19, 0.259, 9.443], [1.908, 2.554, 10.021], [6.928, 7.223, 7.89], [2.836, 2.42, 6.188], [9.473, 7.517, 4.966], [5.959, 4.474, 2.728], [5.688, 4.619, 6.097], [8.044, 4.622, 9.558]], "O": [[8.034, 4.266, 2.586], [6.419, 6.233, 1.871], [9.785, 1.393, 4.987], [1.401, 0.965, 6.16], [8.139, 8.324, 1.283], [9.139, 3.625, 5.705], [3.187, 9.75, 9.279], [3.074, 8.929, 6.427], [5.73, 0.117, 6.38], [4.243, 2.037, 4.89], [2.715, 4.385, 9.503], [9.192, 3.716, 8.171], [0.751, 3.851, 0.541], [8.71, 0.139, 0.229], [0.362, 8.885, 9.433], [5.347, 8.307, 0.691], [6.177, 3.899, 9.448], [6.717, 6.379, 9.738], [7.972, 6.553, 4.135], [5.755, 8.844, 8.506], [7.82, 8.13, 6.266], [0.775, 1.8, 8.638], [9.133, 5.393, 0.598], [10.334, 3.306, 2.899], [4.445, 5.103, 1.298], [6.152, 2.763, 6.934], [4.856, 5.369, 4.308], [5.873, 2.629, 1.735], [1.227, 3.714, 6.924], [7.346, 5.378, 6.889], [3.798, 1.408, 7.695], [1.999, 3.649, 4.576], [2.503, 9.047, 1.311], [3.775, 6.677, 9.904], [10.48, 8.334, 6.78], [9.08, 6.302, 8.259], [8.417, 2.937, 0.246], [9.223, 0.662, 7.781], [2.765, 3.097, 1.849], [1.897, 7.106, 8.095], [6.038, 9.066, 3.84], [3.907, 2.089, 10.252], [0.334, 9.731, 2.436], [1.088, 8.407, 4.648], [5.072, 6.373, 7.254], [2.207, 5.825, 2.957], [8.477, 1.427, 2.378], [6.48, 0.937, 9.787], [6.536, 3.511, 4.52], [7.269, 1.136, 4.673], [3.549, 7.941, 3.367], [1.594, 1.104, 3.346], [8.27, 8.636, 8.934], [9.024, 9.504, 4.276], [1.381, 6.828, 0.735], [6.573, 10.433, 1.571], [10.317, 5.833, 5.803], [3.752, 0.51, 2.05], [1.117, 0.916, 0.452], [3.902, 4.074, 6.973], [10.138, 7.123, 3.0], [2.455, 6.234, 5.711]]}}, "run_times": ["melt and quench on the learned potential PET-MAD-S 1.6 (with VASP's single points, to correct its pressure), 6 runs (96 to 99 atoms): 6,491 to 7,224 s each on 4 vCPUs (AMD EPYC).", "r²SCAN+rVV10 relaxation in VASP, 6 runs (96 to 99 atoms): 255 to 1,175 s each on 16 vCPUs (AMD EPYC, Intel Xeon).", "r²SCAN response to a field in VASP, 4 runs (96 to 99 atoms): 770 to 1,406 s each on 16 vCPUs (AMD EPYC, Intel Xeon).", "r²SCAN+rVV10 force constants in VASP, 4 runs (96 to 99 atoms): 452 to 2,033 s each on 16 vCPUs (AMD EPYC, Intel Xeon).", "r²SCAN+rVV10 elastic constants in VASP, 6 runs (96 to 99 atoms): 644 to 1,374 s each on 16 vCPUs (AMD EPYC, Intel Xeon).", "HSE06 levels in VASP, 4 runs (96 to 99 atoms): 115 to 217 s each on 16 vCPUs (AMD EPYC, Intel Xeon).", "r²SCAN optical spectrum in VASP, 4 runs (96 to 99 atoms): 685 to 769 s each on 16 vCPUs (AMD EPYC, Intel Xeon)."]}